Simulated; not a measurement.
{"formula": "C24H12I4N2", "space_group": "P-1", "property": "electric field gradients and quadrupole couplings", "method": {"name": "r²SCAN+rVV10", "program": "dft", "known_error": "In our tests on 74 crystals, 83 quadrupole couplings of various elements lay typically 10% from the measured ones, and within 25% four times in five, though small ones can be far off."}, "notes": ["The gradients are for atoms at rest. Vzz is the tensor's principal value of largest size. A coupling is the size of eQVzz/h, for the isotope's tabulated quadrupole moment Q (Stone, IAEA, INDC(NDS)-0833, 2021). A site's number counts its element's sites in the structure's order.", "Spin–orbit coupling is left out, which can move the gradients at and beside I. In our tests it moved some heavy elements' by next to nothing, and Bi's in Bi₂Se₃ by over half.", "Our tests had no ²H, and no ¹⁴N in a molecule. Where water or a CH₃, NH₃ or NH₄ group turns, a measured coupling is an average, and can be far smaller."], "caution": "The crystal's structure or ground state is in some doubt; see the notes after the results.", "structure": {"cell": {"a": 4.135, "b": 7.189, "c": 18.991, "alpha": 96.06, "beta": 94.59, "gamma": 99.16}, "sites": [["C", "2i", 0.0059, 0.3015, 0.2878], ["C", "2i", 0.0137, 0.4429, 0.4704], ["C", "2i", 0.0429, 0.341, 0.4163], ["C", "2i", 0.0872, 0.2358, 0.3521], ["C", "2i", 0.1925, 0.063, 0.2215], ["C", "2i", 0.2226, 0.0643, 0.3502], ["C", "2i", 0.2778, 0.9775, 0.2824], ["C", "2i", 0.3019, 0.9786, 0.4111], ["C", "2i", 0.4132, 0.8086, 0.277], ["C", "2i", 0.418, 0.4616, 0.9688], ["C", "2i", 0.4333, 0.8143, 0.4045], ["C", "2i", 0.4899, 0.7291, 0.3374], ["H", "2i", 0.1008, 0.5703, 0.7129], ["H", "2i", 0.2384, 0.0002, 0.1695], ["H", "2i", 0.254, 0.0421, 0.4627], ["H", "2i", 0.4532, 0.744, 0.2248], ["H", "2i", 0.4065, 0.4003, 0.6657], ["H", "2i", 0.4924, 0.7471, 0.4512], ["N", "2i", 0.0563, 0.217, 0.2241], ["I", "2i", 0.2158, 0.6116, 0.8906], ["I", "2i", 0.3353, 0.1673, 0.9397]], "relaxed_in": "r²SCAN+rVV10", "starting_structure": "a measured one from the Crystallography Open Database"}, "values": {"sites": {"C1": {"Vzz_1e21_V_per_m2": 2.57, "asymmetry": 0.66}, "C2": {"Vzz_1e21_V_per_m2": -1.47, "asymmetry": 0.15}, "C3": {"Vzz_1e21_V_per_m2": -2.3, "asymmetry": 0.02}, "C4": {"Vzz_1e21_V_per_m2": -1.76, "asymmetry": 0.77}, "C5": {"Vzz_1e21_V_per_m2": 3.51, "asymmetry": 0.48}, "C6": {"Vzz_1e21_V_per_m2": 2.9, "asymmetry": 0.28}, "C7": {"Vzz_1e21_V_per_m2": 2.75, "asymmetry": 0.1}, "C8": {"Vzz_1e21_V_per_m2": 2.7, "asymmetry": 0.26}, "C9": {"Vzz_1e21_V_per_m2": 3.22, "asymmetry": 0.24}, "C10": {"Vzz_1e21_V_per_m2": 2.42, "asymmetry": 0.28}, "C11": {"Vzz_1e21_V_per_m2": 3.45, "asymmetry": 0.1}, "C12": {"Vzz_1e21_V_per_m2": 3.01, "asymmetry": 0.18}, "H1": {"Vzz_1e21_V_per_m2": 2.84, "asymmetry": 0.09, "isotope": "2H", "quadrupole_coupling_size_MHz": 0.197, "highest_NQR_line_MHz": 0.152}, "H2": {"Vzz_1e21_V_per_m2": 2.73, "asymmetry": 0.08, "isotope": "2H", "quadrupole_coupling_size_MHz": 0.189, "highest_NQR_line_MHz": 0.145}, "H3": {"Vzz_1e21_V_per_m2": 2.88, "asymmetry": 0.06, "isotope": "2H", "quadrupole_coupling_size_MHz": 0.199, "highest_NQR_line_MHz": 0.152}, "H4": {"Vzz_1e21_V_per_m2": 2.79, "asymmetry": 0.07, "isotope": "2H", "quadrupole_coupling_size_MHz": 0.193, "highest_NQR_line_MHz": 0.148}, "H5": {"Vzz_1e21_V_per_m2": 2.93, "asymmetry": 0.06, "isotope": "2H", "quadrupole_coupling_size_MHz": 0.203, "highest_NQR_line_MHz": 0.155}, "H6": {"Vzz_1e21_V_per_m2": 2.86, "asymmetry": 0.05, "isotope": "2H", "quadrupole_coupling_size_MHz": 0.197, "highest_NQR_line_MHz": 0.151}, "N": {"Vzz_1e21_V_per_m2": -8.77, "asymmetry": 0.27, "isotope": "14N", "quadrupole_coupling_size_MHz": 4.33, "highest_NQR_line_MHz": 3.55}, "I1": {"Vzz_1e21_V_per_m2": 125, "asymmetry": 0.02, "Vzz_axis": "towards a neighbouring C", "isotope": "127I", "quadrupole_coupling_size_MHz": 2078, "highest_NQR_line_MHz": 623}, "I2": {"Vzz_1e21_V_per_m2": 117, "asymmetry": 0.1, "Vzz_axis": "towards a neighbouring C", "isotope": "127I", "quadrupole_coupling_size_MHz": 1946, "highest_NQR_line_MHz": 582}}}, "ground_state": {"method": "r²SCAN+rVV10", "program": "dft", "energy_above_hull_meV_per_atom": 388, "magnetic_order": "none"}, "notes_on_the_results": {"notes": ["By Löwdin's projections, I1's p orbital along the axis of Vzz holds 1.01 electrons, and the two across it 1.93 each on average; I2's p orbital along the axis of Vzz holds 1.06 electrons, and the two across it 1.93 each on average. These counts move charge from anions to cations, so they compare only between sites with like neighbours, and to about 0.03 electron. In our tests such counts followed large changes of a gradient, but not always those of about 10%.", "The remaining notes are on the crystal's structure and ground state.", "Its volume ends 6% smaller than in the measured structure from which it began. The calculation leaves out thermal and zero-point expansion.", "In our tests on crystals of molecules, so narrow a gap in r²SCAN+rVV10 was typically 25 to 40% narrower than HSE06's, which may itself be too narrow."]}, "run_times": {"this_property": ["r²SCAN+rVV10 single point with electric field gradients (42 atoms, 80 k-points): 16 s on 16 vCPUs (AMD EPYC).", "r²SCAN+rVV10 single point (42 atoms, 80 k-points): 36 s on 16 vCPUs (AMD EPYC).", "Together these used 14 vCPU-minutes."]}}